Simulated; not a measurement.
{"material": "amorphous Hf₅₉Nb₂₃Al₁₈ oxide", "family": "amorphous high-κ oxides", "design": {"base": "Hf", "second": "Nb", "second_percent": 23, "third": "Al", "third_percent": 18, "fourth": null, "fourth_percent": 0, "nitrogen": 0}, "nominal_atomic_percent": {"Al": 5.95, "Hf": 19.5, "Nb": 7.6, "O": 66.94}, "method": "One cell of this glass, which learned potentials quenched from the melt and DFT then relaxed. One cell's values scatter about the glass's. Springs kept the hot anions from pairing. So fast a quench leaves more disorder than a real glass has, and the composition may really crystallise or unmix. VASP then calculated the cells in r²SCAN+rVV10 at one k-point, without spin. A cell counts as relaxed if no force is over 0.15 eV/Å. A learned potential proposes how the ions follow a strain or a field, and directions in which it slides are pinned. That can leave one cell's modulus a fifth too high. The moduli are Voigt's averages, an upper bound. Neighbours are counted within 1.32 times the cation's usual distance to its three nearest anions, and their means are over the cations. The mean bond length averages each kind of bond's median. The formation energy is from the elements' crystals and molecules, whose runs had their own cutoff and k-meshes, with no correction. The electrons' responses are plain r²SCAN's. The spectrum is of independent electrons on a finer mesh, with the empty bands raised by HSE06's shift. Tauc's line is fitted where α is 30,000 to 200,000 per cm, and no gap is given where it ends well below the cells' lowest transitions. The index is at 633 nm, from ε∞ in a finite field, with that spectrum's dispersion.", "check_against_measurements": {"summary": "Against measurements on dense films and bulk glasses of oxides and oxynitrides, this method's mean error, and its root-mean-square error in a change, were: density 1% low and 5% (45 cases); Young's modulus 18% low and 21% (29 cases); index 1% high and 3% (34 cases); dielectric constant κ 3% low and 37% (76 cases); Tauc gap 13% low and 23% (31 cases, and 1 with no value). Over amorphous materials of all sorts, they were 1% high and 2% for 50 bond lengths, and 1% high and 13% for 53 coordination numbers. No formation energy or thermal conductivity was compared.", "properties": {"density": {"bar": "met", "least_change_taken_as_resolved": "12%"}, "Young's modulus": {"bar": "missed, with an error in a change of 21% (23% among films), against a bar of 11% and 64% for predicting no change", "least_change_taken_as_resolved": "26%"}, "refractive index": {"bar": "missed, with an error in a change of 4.1% among films, against a bar of 3.5% and 19% for predicting no change", "least_change_taken_as_resolved": "7%"}, "dielectric constant κ": {"bar": "missed, with an error in a change of 37% (45% among films), against a bar of 15% and 90% for predicting no change", "least_change_taken_as_resolved": "57%"}, "Tauc gap": {"bar": "missed, with an error in a change of 23%, against a bar of 9% and 39% for predicting no change", "least_change_taken_as_resolved": "26%"}, "mean bond length": {"bar": "missed, with an error in a change of 2.7% among films, against a bar of 2% and 22% for predicting no change", "least_change_taken_as_resolved": "4%"}, "mean coordination number": {"bar": "missed, with an error in a change of 13% (15% among films), against a bar of 10% and 69% for predicting no change", "least_change_taken_as_resolved": "17%"}}}, "atoms_in_the_cell": {"Al": 6, "Hf": 20, "Nb": 8, "O": 69}, "density_g_per_cm3": 7.494, "youngs_modulus_gpa": 165.695, "mean_coordination": 6.059, "mean_bond_length_angstrom": 2.043, "formation_energy_ev_per_atom": -3.424, "static_dielectric_constant": 21.116, "refractive_index": 2.116, "tauc_gap_ev": 4.249, "bulk_modulus_gpa": 136.219, "shear_modulus_gpa": 63.863, "electronic_dielectric_constant": 4.316, "hse06_gap_between_levels_at_gamma_ev": 4.415, "failures": [], "structure_from_the_learned_potential": {"cubic_cell_side_angstrom": 10.735, "positions_angstrom": {"Al": [[2.505, 2.801, 7.664], [2.442, 7.48, 4.831], [0.636, 5.373, 1.718], [8.123, 1.732, 8.456], [0.201, 4.44, 7.747], [2.753, 6.301, 7.02]], "Hf": [[8.161, 7.761, 6.661], [1.766, 1.965, 2.429], [0.23, 2.419, 10.28], [4.109, 2.495, 10.693], [5.102, 9.255, 4.964], [6.289, 5.15, 0.451], [9.78, 6.936, 10.012], [0.737, 4.269, 4.618], [10.435, 9.436, 4.433], [8.224, 4.23, 5.46], [9.359, 1.995, 3.19], [10.436, 10.0, 7.972], [2.371, 5.272, 10.005], [2.474, 9.494, 2.433], [7.888, 4.653, 8.693], [5.291, 7.072, 8.462], [5.678, 6.088, 4.449], [5.325, 1.012, 2.963], [3.595, 4.88, 2.288], [2.553, 8.493, 10.002]], "Nb": [[5.813, 8.436, 1.246], [2.713, 10.087, 6.744], [7.933, 0.526, 5.82], [7.337, 2.074, 0.687], [4.346, 3.412, 5.584], [10.161, 10.094, 0.935], [5.747, 10.411, 8.869], [9.075, 6.944, 3.005]], "O": [[9.815, 5.319, 8.718], [4.551, 1.899, 4.6], [6.447, 0.044, 4.742], [4.539, 6.214, 6.709], [2.572, 8.017, 6.542], [6.784, 8.384, 8.009], [9.352, 0.906, 7.515], [1.728, 5.23, 7.96], [8.926, 9.614, 6.208], [2.081, 1.847, 0.361], [6.491, 7.829, 5.333], [4.392, 2.958, 7.309], [0.01, 5.886, 3.383], [7.243, 0.845, 9.713], [9.935, 6.407, 1.261], [0.704, 2.851, 8.311], [5.548, 1.264, 0.966], [3.325, 6.781, 8.971], [5.302, 9.66, 2.865], [10.608, 2.369, 1.581], [2.528, 1.064, 7.278], [1.664, 4.088, 2.71], [2.983, 3.433, 9.283], [4.684, 9.923, 6.876], [0.598, 2.222, 4.107], [2.329, 3.456, 5.928], [8.859, 2.783, 9.812], [5.495, 5.701, 2.38], [7.807, 3.161, 7.416], [9.333, 8.816, 10.691], [6.343, 9.591, 0.007], [8.838, 0.672, 1.315], [4.43, 8.967, 9.16], [0.681, 10.7, 2.666], [4.525, 0.898, 9.333], [10.547, 0.352, 9.936], [6.107, 3.225, 10.283], [1.059, 7.063, 9.947], [2.265, 6.096, 1.329], [8.152, 2.219, 5.116], [0.716, 10.003, 6.169], [3.946, 4.891, 4.272], [0.692, 4.416, 0.1], [10.192, 4.384, 6.193], [3.149, 9.981, 4.843], [9.431, 3.872, 3.841], [9.444, 7.665, 4.826], [6.137, 4.273, 5.32], [3.261, 0.549, 2.525], [9.7, 8.765, 2.561], [5.553, 7.054, 10.703], [7.998, 5.93, 10.351], [1.405, 8.366, 3.762], [7.912, 5.786, 6.93], [3.874, 2.879, 2.078], [7.66, 3.821, 1.313], [6.809, 0.58, 7.371], [1.347, 9.369, 0.701], [9.21, 0.245, 4.197], [7.336, 7.654, 2.099], [7.764, 5.846, 4.052], [4.149, 4.673, 0.297], [1.694, 9.593, 8.529], [7.199, 1.804, 2.709], [3.72, 8.603, 1.066], [4.103, 7.557, 4.144], [9.631, 8.125, 8.158], [6.013, 5.314, 8.96], [1.85, 5.947, 5.398]]}}, "structure_relaxed_by_dft": {"cubic_cell_side_angstrom": 10.732, "positions_angstrom": {"Al": [[2.497, 2.787, 7.656], [2.451, 7.473, 4.828], [0.631, 5.379, 1.722], [8.126, 1.718, 8.458], [0.181, 4.436, 7.746], [2.733, 6.294, 7.025]], "Hf": [[8.161, 7.753, 6.66], [1.794, 1.964, 2.424], [0.241, 2.408, 10.277], [4.118, 2.505, 10.674], [5.111, 9.262, 4.955], [6.277, 5.171, 0.449], [9.766, 6.918, 9.994], [0.744, 4.277, 4.614], [10.431, 9.42, 4.448], [8.236, 4.233, 5.442], [9.393, 1.987, 3.197], [10.433, 9.991, 7.978], [2.354, 5.269, 10.005], [2.466, 9.493, 2.459], [7.845, 4.641, 8.681], [5.268, 7.088, 8.465], [5.68, 6.092, 4.439], [5.331, 1.038, 2.963], [3.59, 4.881, 2.286], [2.549, 8.491, 10.013]], "Nb": [[5.798, 8.441, 1.252], [2.713, 10.07, 6.749], [7.952, 0.538, 5.816], [7.352, 2.088, 0.695], [4.358, 3.436, 5.607], [10.172, 10.086, 0.942], [5.754, 10.414, 8.858], [9.072, 6.942, 2.99]], "O": [[9.786, 5.288, 8.728], [4.544, 1.931, 4.591], [6.441, 0.074, 4.767], [4.519, 6.196, 6.714], [2.575, 8.011, 6.538], [6.776, 8.389, 8.007], [9.354, 0.903, 7.503], [1.695, 5.245, 7.968], [8.922, 9.605, 6.208], [2.1, 1.841, 0.357], [6.486, 7.828, 5.335], [4.391, 2.945, 7.322], [0.032, 5.906, 3.382], [7.236, 0.837, 9.711], [9.905, 6.38, 1.257], [0.692, 2.849, 8.305], [5.556, 1.296, 0.965], [3.31, 6.779, 8.987], [5.346, 9.677, 2.865], [10.63, 2.336, 1.576], [2.519, 1.054, 7.277], [1.662, 4.085, 2.704], [2.96, 3.433, 9.272], [4.689, 9.916, 6.867], [0.615, 2.214, 4.111], [2.332, 3.465, 5.936], [8.858, 2.753, 9.832], [5.483, 5.719, 2.372], [7.817, 3.14, 7.411], [9.347, 8.812, 10.686], [6.314, 9.597, 0.001], [8.841, 0.675, 1.304], [4.396, 8.974, 9.149], [0.691, 10.69, 2.685], [4.533, 0.911, 9.326], [10.556, 0.345, 9.924], [6.133, 3.243, 10.248], [1.044, 7.059, 9.96], [2.259, 6.1, 1.326], [8.187, 2.228, 5.101], [0.713, 9.989, 6.173], [3.949, 4.896, 4.266], [0.683, 4.409, 0.116], [10.19, 4.394, 6.182], [3.149, 9.963, 4.836], [9.453, 3.882, 3.814], [9.43, 7.654, 4.832], [6.146, 4.286, 5.329], [3.282, 0.539, 2.522], [9.705, 8.755, 2.561], [5.526, 7.07, 10.69], [7.972, 5.941, 10.329], [1.395, 8.357, 3.778], [7.911, 5.777, 6.928], [3.877, 2.878, 2.07], [7.642, 3.842, 1.325], [6.814, 0.58, 7.373], [1.349, 9.378, 0.707], [9.203, 0.23, 4.195], [7.343, 7.629, 2.077], [7.763, 5.835, 4.053], [4.143, 4.666, 0.294], [1.685, 9.57, 8.526], [7.216, 1.802, 2.711], [3.718, 8.609, 1.087], [4.105, 7.565, 4.128], [9.624, 8.112, 8.159], [5.988, 5.331, 8.957], [1.851, 5.942, 5.397]]}}, "run_times": ["melt and quench on the learned potential PET-MAD-S 1.6 (with VASP's single points, to correct its pressure), 6 runs (102 to 103 atoms): 7,420 to 8,593 s each on 4 vCPUs (AMD EPYC).", "r²SCAN+rVV10 relaxation in VASP, 6 runs (102 to 103 atoms): 278 to 763 s each on 16 vCPUs (AMD EPYC, Intel Xeon).", "r²SCAN response to a field in VASP, 4 runs (102 to 103 atoms): 1,855 to 2,307 s each on 16 vCPUs (AMD EPYC).", "r²SCAN+rVV10 force constants in VASP, 4 runs (102 to 103 atoms): 578 to 1,074 s each on 16 vCPUs (AMD EPYC, Intel Xeon).", "r²SCAN+rVV10 elastic constants in VASP, 6 runs (102 to 103 atoms): 913 to 1,462 s each on 16 vCPUs (AMD EPYC).", "HSE06 levels in VASP, 4 runs (102 to 103 atoms): 204 to 348 s each on 16 vCPUs (AMD EPYC).", "r²SCAN optical spectrum in VASP, 4 runs (102 to 103 atoms): 586 to 820 s each on 16 vCPUs (AMD EPYC)."]}